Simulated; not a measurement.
{"formula": "Cd2Pt3O8", "space_group": "R-3m", "property": "band gap", "method": {"name": "HSE06, without phonons or spin–orbit coupling, but for the values that name the coupling", "program": "dft", "known_error": "We have no test on such crystals, and in our tests on nine compounds of Pd, Pt or Ir without moments, none an oxide, fluoride or chloride, HSE06 missed the measured gap by 0.3 eV on average, either way."}, "notes": ["If this gap lies between the filled and the empty d levels of Pt, excitations within that shell can absorb light far below it.", "HSE06's band edges were sought on its k-mesh, at points where the ground state's bands lie at or near their edges, and where its own levels pointed to a narrower gap. So a place that symmetry doesn't fix is usually taken from those bands, and is only rough.", "The change that spin–orbit coupling makes to the gap is from HSE06 made self-consistent with it.", "Coordinates of k are in the reciprocal axes of the conventional cell."], "values": {"band_gap_eV": 3.32, "gap_type": "indirect", "valence_top_at": "zone-boundary point k = (0.5, 0, 0.5)", "conduction_bottom_at": "near k = (0, 0.38, 0.08)", "least_direct_gap_eV": 3.36, "least_direct_gap_at": "near k = (0.39, 0, 0.02)", "band_gap_with_spin_orbit_eV": 3.36, "least_direct_gap_with_spin_orbit_eV": 3.4}, "structure": {"cell": {"a": 6.175, "c": 15.235}, "sites": [["Cd", "6c", 0, 0, 0.3571], ["Pt", "9d", 0.5, 0, 0.5], ["O", "6c", 0, 0, 0.1034], ["O", "18h", 0.1481, 0.8519, 0.2394]], "relaxed_in": "r²SCAN", "starting_structure": "a guess, made by putting other elements into another crystal's structure, and relaxing or resizing it with learned potentials"}, "ground_state": {"method": "r²SCAN", "program": "dft", "energy_above_hull_meV_per_atom": 0, "band_gap_eV": 1.96, "band_gap_with_spin_orbit_eV": 1.99, "magnetic_order": "none"}, "notes_on_the_results": {"notes": ["At their nearest, the two edges' k-points lie 0.28 Å⁻¹ apart."]}, "run_times": {"this_property": ["HSE06 single point with band energies, 2 runs (13 atoms): 13 s (3×3×3 k-mesh, bands at 4 k-points) and 22 s (4×4×4 k-mesh, bands at 2 k-points) on 16 vCPUs (AMD EPYC).", "HSE06+SOC single point with band energies (13 atoms, 3×3×3 k-mesh, bands at 4 k-points): 99 s on 16 vCPUs (AMD EPYC).", "Together these used 36 vCPU-minutes."]}}